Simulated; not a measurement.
{"formula": "Sr3Cu2RuO9", "space_group": "P-3m1", "property": "magnetic ground state among collinear orders", "method": {"name": "r²SCAN+U (U = 3 eV on Cu)", "program": "dft", "known_error": "It can choose the wrong order, or give one to a crystal that really has none, and on three antiferromagnets of divalent Cu in our tests, r²SCAN with a U made the strongest coupling 1.3 to 1.9 times the measured one. Its competing phases and elements may have used any of our builds. Put on one zero, their energies agreed within 0.13 meV per atom in nine of ten, but about one magnetic run in fifty ended in another state."}, "notes": ["The moments are spins alone, and a site's is that within a sphere whose radius is about 0.4 of its atom's shortest bond. That holds only a third to three quarters of a 4d or 5d ion's spin.", "A label such as O2 counts that element's sites, in the structure's order."], "caution": "Some of these results are doubtful; see the notes after them.", "structure": {"cell": {"a": 5.475, "c": 6.767}, "sites": [["Sr", "1a", 0, 0, 0], ["Sr", "2d", "1/3", "2/3", 0.3201], ["Cu", "2d", "1/3", "2/3", 0.8413], ["Ru", "1b", 0, 0, 0.5], ["O", "3e", 0.5, 0, 0], ["O", "6i", 0.1644, 0.8356, 0.6617]], "relaxed_in": "r²SCAN+U (U = 3 eV on Cu)", "starting_structure": "a calculated one from the Alexandria database"}, "values": {"magnetic_order": "antiferromagnetic", "kind_of_order_is_decided_in_this_method": false, "net_moment_μB_per_formula_unit": 0.0, "site_moments_μB": {"Cu": [0.79, -0.79], "Ru": [1.05, -1.05], "O2": [0.14, -0.14]}, "list_of_orders": [{"order": "the ground state's order (spins opposed in all of the Cu–Cu pairs at 3.82 Å, none of the Cu–Ru pairs at 3.92 Å and all of the Ru–Ru pairs at 6.79 Å)", "energy_meV_per_magnetic_atom": -90}, {"order": "spins opposed in all of the Cu–Cu pairs at 3.82 Å, half of the Cu–Ru pairs at 3.92 Å and none of the Ru–Ru pairs at 6.79 Å", "energy_meV_per_magnetic_atom": -89}, {"order": "spins opposed in all of the Cu–Cu pairs at 3.82 Å, all of the Cu–Ru pairs at 3.92 Å and all of the Ru–Ru pairs at 6.79 Å", "energy_meV_per_magnetic_atom": -65}, {"order": "parallel spins (no moment on Cu)", "energy_meV_per_magnetic_atom": 0}]}, "ground_state": {"method": "r²SCAN+U", "program": "dft", "energy_above_hull_meV_per_atom": 63}, "notes_on_the_results": {"notes": ["By their coarse meshes of k-points, the list's energies can be several meV off.", "The magnetic order is undecided, since the lowest states are too close to rank with confidence. One of them has a net moment of 2.0 μB per formula unit, and the values are for another. Spins are opposed in all of the Cu–Cu pairs at 3.82 Å and in none of the Cu–Ru pairs at 3.92 Å. The spins form (001) layers 2.1 to 2.3 Å apart, three up and three down. The pairs that O bridges at over 140° are Cu–O–Cu at 3.82 Å (180°), all opposed; and Cu–O–Ru at 3.92 Å (178°), all parallel.", "This is the lowest state found from 16 collinear starts. The list's distances and energies, per Cu or Ru atom, are from rougher runs with fewer k-points, on the structure relaxed from parallel spins. With the two compared states relaxed and with the full k-points, this state lies 93 meV per Cu or Ru atom below parallel spins. The list leaves out further states, from +0.7 up.", "The electrons with a U may settle in several states, and this is the lowest that a search found in this cell.", "The crystal comes out as a metal with its U, which suits insulators: a U favours moments, and an order of charges or orbitals that would open a gap can be missed.", "The ground state leaves out spin–orbit coupling, which is strong on Ru, and can change or remove the moments, and with them the order and any gap."]}}